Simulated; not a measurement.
{"formula": "Rb3Al2H9", "space_group": "P6_3/mmc", "property": "relaxed structure and formation energy", "method": {"name": "r²SCAN", "program": "dft", "known_error": "On compounds other than oxides and halides in our tests, it missed measured formation enthalpies by 0.06 eV per atom and volumes by 1.6% on average. Its competing phases and elements may have used any of our builds. Put on one zero, their energies agreed within 0.13 meV per atom in nine of ten, but about one magnetic run in fifty ended in another state."}, "notes": ["A learned potential took the relaxation's first steps, and DFT finished it. No distortion of lower symmetry was looked for, except any that an order of spins or orbitals brings, so the crystal may be unstable against one.", "The hull is built from a list of measured and predicted phases of these elements, in the same method. Most of those were relaxed by a learned potential and then loosely by DFT, which in a few left the potential's cell as it was.", "The formation energy leaves out zero-point energy, which matters with so much hydrogen.", "A label such as Rb1 counts that element's sites, in the structure's order.", "The formation energy is relative to bcc Rb, fcc Al and H₂ molecules.", "Our list of phases has no other structure of this formula, so none was compared.", "The gap in r²SCAN is typically 20 to 30% too narrow, by our tests."], "values": {"formation_energy_eV_per_atom": -0.311, "energy_above_hull_meV_per_atom": 0, "cohesive_energy_eV_per_atom": 2.49, "band_gap_eV": 3.65, "gap_is_direct": false, "least_direct_gap_eV": 3.87, "density_g_per_cm3": 2.41, "volume_Å3_per_atom": 15.75, "magnetic_order": "none", "dimensions_of_bonding": 3, "is_polar": false, "nearest_neighbours_Å": {"Al–H": 1.68, "Rb–H": 2.88}, "neighbours": {"Rb1": "12 H (6 at 2.88 and 6 at 2.99 Å) [distorted RbH₁₂ anticuboctahedron]", "Rb2": "12 H (6 at 3.00, 3 at 3.03 and 3 at 3.23 Å) [distorted RbH₁₂ cuboctahedron]", "Al": "6 H (3 at 1.68 and 3 at 1.85 Å) [AlH₆ octahedron, uneven bonds, angles 77 to 98°]", "H1": "2 Al at 1.85 Å (88° apart) and 4 Rb (2 at 2.99 and 2 at 3.23 Å)", "H2": "1 Al at 1.68 Å and 4 Rb (1 at 2.88, 2 at 3.00 and 1 at 3.03 Å)"}, "shortest_distances_of_other_pairs_Å": {"Al–Al": 2.58, "Rb–Al": 3.47}, "lowest_mixture_of_other_formulas": [{"formula": "Rb2AlH5", "space_group": "P4/mmm", "share_of_atoms": 0.571, "formation_energy_eV_per_atom": -0.31, "structure_is_by_analogy": true}, {"formula": "RbAlH4", "space_group": "Pnma", "share_of_atoms": 0.429, "formation_energy_eV_per_atom": -0.281, "structure_is_from": "the Materials Project"}], "energy_above_that_mixture_meV_per_atom": -13}, "structure": {"cell": {"a": 5.937, "c": 14.445}, "sites": [["Rb", "2b", 0, 0, 0.25], ["Rb", "4f", "1/3", "2/3", 0.0797], ["Al", "4f", "1/3", "2/3", 0.6606], ["H", "6h", 0.5376, 0.0752, 0.25], ["H", "12k", 0.1907, 0.3814, 0.6039]], "relaxed_in": "r²SCAN", "before_relaxation": {"source": "a calculated one from the Alexandria database", "space_group": "P6_3/mmc", "cell": {"a": 5.893, "c": 14.331}, "sites": [["Rb", "2b", 0, 0, 0.25], ["Rb", "4f", "1/3", "2/3", 0.0805], ["Al", "4f", "1/3", "2/3", 0.6594], ["H", "6h", 0.5352, 0.0704, 0.25], ["H", "12k", 0.1887, 0.3774, 0.6025]]}}, "notes_on_the_results": {"notes": ["Through its 6 H, Al shares a face with 1 Al. That count leaves out Rb.", "The relaxed crystal is itself among the listed phases, one from Alexandria.", "No moments survive from a start with parallel spins.", "The band gap is indirect, from M to a point near k = (0, 0, 0.33). The least direct gap lies at a point near k = (0, 0, 0.33). Here k is in the reciprocal axes of the conventional cell."]}, "run_times": {"relaxation_and_ground_state": ["The learned potential PET-MAD, first guess at the structure, which DFT may not use (28 atoms): 14 s on 4 vCPUs (AMD EPYC).", "r²SCAN single point (28 atoms, 32 k-points, spin-polarised): 12 s on 4 vCPUs (AMD EPYC).", "r²SCAN single point (28 atoms, 147 k-points): 6 s on 16 vCPUs (Intel Xeon).", "r²SCAN relaxation (28 atoms, 32 k-points, 6 steps): 8 s on 16 vCPUs (AMD EPYC).", "r²SCAN single point with band energies, 2 runs (28 atoms, 32 k-points): 5 s (bands at 22 k-points) and 8 s (bands at 42 k-points) on 16 vCPUs (AMD EPYC).", "Together these used 8.9 vCPU-minutes."]}}